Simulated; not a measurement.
{"subject": "Segregation of O as an interstitial to the Σ3 (111)[1-10] symmetric tilt boundary of IrAl (CsCl type)", "series": ["Guests as interstitials at the Σ3 (111)[1-10] symmetric tilt boundary of IrAl (CsCl type), in which the guest changes", "O as an interstitial at the grain boundaries of IrAl (CsCl type), in which the boundary changes"], "method": "Plane-wave PAW r²SCAN, at a cutoff of 570 eV, with no spin–orbit coupling, zero-point energy or entropy. The periodic cell has 128 sites and one guest for every 0.62 nm² of the boundary, 8.5 Å from its images. Its size is fixed, and its second boundary, whose atoms are held, is 14.5 Å away. The learned potential PET-MAD proposed forms at the boundary from 49 starts. r²SCAN relaxed 2 of those forms, mostly the likeliest to be lowest. The perfect crystal, in a cell of 128 sites, was searched likewise. The potential also started the guest on the host's sites, with that atom pushed into a hole or onto the face, and in further holes. Forms that DFT found lower from those are included. Throughout, the perfect crystal included, the guest is an added atom. It may prefer another sort of site, which isn't compared here. A guest beside a vacancy wasn't tried, and a large one may lie lower there. Relaxations ran to 0.015 eV/Å, looser than the program's default, on 6 k-points with a Gaussian smearing of 0.25 eV. Each energy is a single point on 32 k-points, at a smearing of 0.15 eV, with a search for lower electronic states, extrapolated to no smearing. In those the program solves a few k-points and interpolates to the rest, which isn't its default, and the search's trials take a coarser mesh. The other cells' meshes are about as dense. The other methods are such single points on r²SCAN's lowest structures, scaled to their own volume of IrAl: PBEsol (510 eV, lengths × 0.9984) and RPBE (510 eV, lengths × 1.0128). Neighbours are an element's atoms up to 1.25 times as far as its nearest. A segregation energy is a form's energy less that of the guest's lowest form in the perfect crystal, so a negative one means that the boundary binds it. The perfect crystal's lowest form was also relaxed in r²SCAN in a cell of 432 sites. That changes its lowest energy by -0.19 eV in r²SCAN, and the segregation energies count from there. PBEsol and RPBE take r²SCAN's change. Whether the guest would dissolve or precipitate isn't tested.", "known_errors": "In our tests on 6 cases in conducting compounds, twice the area moved the lowest segregation energy by 0.03 eV on average (3% of the mean size, and at most 0.05 eV), and the change in the work of separation by 0.02 eV on average (2% of the mean size, and at most 0.03 eV). Harder searches on other potentials found a form over 0.05 eV lower, in the bulk or at the boundary, in 1 of 20 random cases, and on the faces in 1 of 20. The wider cells were of NiAl, RuAl and TiN, the searches were in those, ZrN and TaN, and neither had a silicide or an antisite. An added guest in a conducting compound has many forms. Perfect IrAl is barely stable against vacancies, and in r²SCAN slightly unstable. ", "lab_check": "Too few measurements could be compared to pass or fail our segregation energies in conducting compounds. Against the only one, a loosely measured free energy in NiAl, r²SCAN bound the guest too strongly, by 438% of the measured size.", "clean_boundary": {"method": "r²SCAN", "crystal": "CsCl type", "sigma": 3, "disorientation_deg": 60.0, "energy_J_m2": 1.556, "excess_volume_A": 0.63, "work_of_separation_J_m2": 3.53, "roomiest_hole_radius_A": 2.11, "roomiest_hole_radius_in_the_bulk_A": 1.67, "repeat_in_coincidence_cells": 1, "found_by": "A search of 949 trials on interatomic potentials, ranked by the learned PET-MAD, varied the grains' slide, the boundary's number of atoms and its repeat, at the crystal's composition. r²SCAN relaxed the lowest candidates, and this is the lowest of those that ended soundly, or the simplest that ties with it."}, "in_the_perfect_crystal": [{"form": "interstitial", "r²SCAN": {"nearest_site_of_the_clean_cell_A": 1.65, "guest_to_neighbours_A": {"Al": [1.8, 1.8], "Ir": [2.01, 2.01]}, "guest_Voronoi_volume_A3": 9.0, "largest_move_of_the_host_A": 0.36, "guest_Bader_charge_e": -1.49}}], "at_the_boundary": [{"form": "interstitial, with an atom of Ir pushed out of its site, on the plane", "such_places_per_nm2": 12.88, "r²SCAN": {"site_without_the_guest": {"neighbours": "7 Al at a mean 2.62 Å and 4 Ir at a mean 2.87 Å", "Voronoi_volume_A3": 14.3}, "guest_to_the_pushed_atom_A": 3.71, "guest_off_that_site_A": 1.89, "guest_to_neighbours_A": {"Al": [1.88, 1.9, 2.0], "Ir": [2.2]}, "guest_Voronoi_volume_A3": 12.9, "largest_move_of_the_host_but_for_the_pushed_atom_A": 0.44, "guest_Bader_charge_e": -1.66, "segregation_energy_eV": -2.46}}, {"form": "interstitial, 0.2 Å from the plane", "such_places_per_nm2": 38.65, "r²SCAN": {"nearest_site_of_the_clean_cell_A": 1.49, "guest_to_neighbours_A": {"Al": [1.85, 2.02], "Ir": [2.08, 2.13]}, "guest_Voronoi_volume_A3": 11.3, "largest_move_of_the_host_A": 0.43, "guest_Bader_charge_e": -1.41, "segregation_energy_eV": -2.35}}], "lowest_form": {"segregation_energy_eV": {"r²SCAN": -2.46, "PBEsol": -2.13, "RPBE": -2.19}, "agreement": "The methods agree on the sign. In r²SCAN, PBEsol and RPBE the boundary binds the guest. They span 0.33 eV, or 13% of the largest."}, "cohesion": {"method": "The cell is parted at the weakest cut that was found for the clean boundary (others may be as weak) by 13 Å of vacuum, with a dipole correction, and relaxed. The change in the work of separation is the guest's energy on the faces less that in its lowest form at the boundary (Rice and Wang's measure), so a positive one strengthens it and a negative one embrittles it. This is ideal brittle parting, with no plasticity, and it matters only as far as the guest gathers there. r²SCAN relaxed 5 of the potential's forms on the faces.", "lab_check": "Too few measurements could be compared to pass or fail our changes to cohesion in conducting compounds. r²SCAN had the right sign for 0 of 2 guests that mechanical tests find to strengthen NiAl's boundaries, or for 2 of 2 with the guest left where the cut finds it. No other compound was checked.", "doubts": ["Some of these results are doubtful; see the notes after them."], "with_the_guest_in_its_lowest_form_on_or_just_under_either_face": {"form": "added, 0.8 Å beyond the outermost plane of a face that ends in Al", "r²SCAN": {"guest_to_neighbours_A": {"Al": [1.78, 1.82], "Ir": [2.19]}, "largest_move_of_the_host_A": 1.15, "guest_Bader_charge_e": -1.54, "change_in_work_function_eV": -0.13, "segregation_energy_eV": -3.51}, "change_in_work_of_separation_eV_per_guest": {"r²SCAN": -1.05, "PBEsol": -1.01, "RPBE": -1.06}, "at_this_coverage": {"r²SCAN": {"J_m2": -0.27, "percent_of_the_clean_work": -7.7}}, "agreement": "The methods agree on the sign. In r²SCAN, PBEsol and RPBE it lowers the work of separation of the boundary. They span 0.05 eV, or 5% of the largest."}, "with_the_guest_left_where_that_cut_finds_it": {"form": "added, in the outermost plane of a face", "r²SCAN": {"guest_to_neighbours_A": {"Al": [1.77, 1.86], "Ir": [2.16]}, "largest_move_of_the_host_A": 0.67, "guest_Bader_charge_e": -1.51, "change_in_work_function_eV": -0.06, "segregation_energy_eV": -3.23}, "change_in_work_of_separation_eV_per_guest": {"r²SCAN": -0.77, "PBEsol": -0.84, "RPBE": -0.82}, "at_this_coverage": {"r²SCAN": {"J_m2": -0.2, "percent_of_the_clean_work": -5.6}}, "agreement": "The methods agree on the sign. In r²SCAN, PBEsol and RPBE it lowers the work of this parting, which isn't the easiest. They span 0.07 eV, or 8% of the largest."}, "notes_on_the_results": {"doubts": ["Relaxed again without the guest, the host of the form that the cut leaves ends in another form, 0.33 eV below the clean parted cell in r²SCAN. The guest's energies there count from that host. If it takes that form only once the guest has gone, they're too high by as much.", "In r²SCAN, on the faces, the cell without the guest is magnetic, which may be an artefact.", "So its faces are metastable, and the value of a guest that disturbs them is unsure by up to about 0.3 eV."]}}, "structure": {"about": "The lowest form at the boundary, relaxed in r²SCAN, in Å, from the guest outwards. The boundary is normal to z.", "cell": [[8.467, 0.0, 0.0], [4.234, 7.333, 0.0], [0.0, 0.0, 28.918]], "atoms": "O 0.00 0.00 0.00; Al -1.02 -1.58 0.01; Al -0.54 0.80 -1.64; Al -0.64 0.83 1.70; Ir 1.66 -0.37 1.40; Al 1.40 2.61 0.00; Ir -2.92 -0.23 -1.31; Ir -2.92 -0.28 1.36; Ir -0.72 -1.46 -2.94; Ir -0.68 -1.46 2.99; Al -2.70 2.34 0.00; Al 1.40 -2.68 -2.03; Al 1.42 -2.73 2.03; Ir -0.69 3.34 1.40; Ir 3.55 1.07 0.03; Ir -0.71 3.41 -1.33; Al 1.35 -0.26 -3.64; Ir 1.35 2.17 -2.94; Ir 1.38 2.18 3.07; Al 1.40 -0.27 3.85; Al 3.44 0.95 -2.29; Al 3.53 0.97 2.39; Al -2.83 -2.66 -2.02; Al -2.83 -2.69 2.11; Ir -2.84 2.18 -2.98; Ir -2.81 2.17 3.06; Al -2.83 -0.26 -3.79; Al -2.79 -0.28 3.86; Ir -0.73 0.95 -4.64; Ir -0.70 0.95 4.73; Ir 3.49 3.43 1.39; Ir 3.55 3.47 -1.30; Al -4.88 -1.65 0.05; Al -0.74 3.39 -3.81; Al -0.71 3.39 3.88; Ir 1.37 -2.70 -4.66; Ir 1.41 -2.71 4.74; Al -0.73 -1.48 -5.47; Al -0.70 -1.49 5.55; Ir 3.49 0.95 -4.72; Ir -4.99 -1.50 -2.99; Ir -4.92 -1.51 3.11; Al 1.37 2.18 -5.48; Ir 3.53 0.95 4.83; Ir -2.85 -2.71 -4.70; Al 1.40 2.18 5.57; Ir -2.81 -2.71 4.76; Al 3.50 3.41 -3.78; Al 3.53 3.41 3.87; Ir 1.38 -0.27 -6.36; Al -2.84 2.18 -5.48; Al -2.81 2.18 5.57; Ir 1.41 -0.27 6.46; Ir -2.85 -0.26 -6.38; Ir -2.82 -0.27 6.46; Ir -0.74 3.40 -6.38; Al -0.73 0.95 -7.19; Ir -0.71 3.40 6.46; Al -0.71 0.95 7.28; Al -4.97 -1.50 -5.50; Al -4.94 -1.50 5.59; Al 1.38 -2.71 -7.22; Al 1.40 -2.71 7.30; Ir 3.51 3.40 -6.37; Al 3.50 0.96 -7.25; Ir 3.53 3.40 6.46; Al 3.52 0.96 7.35; Al -2.85 -2.71 -7.23; Ir -0.73 -1.49 -8.06; Al -2.82 -2.71 7.31; Ir -0.71 -1.49 8.15; Ir 1.38 2.18 -8.07; Ir 1.40 2.18 8.16; Ir -2.85 2.18 -8.07; Ir -2.83 2.18 8.16; Al 1.38 -0.27 -8.94; Al 1.40 -0.27 9.04; Al -2.85 -0.27 -8.95; Al -2.83 -0.27 9.04; Ir -4.96 -1.49 -8.07; Al -0.73 3.40 -8.95; Ir -4.94 -1.49 8.16; Al -0.71 3.40 9.04; Ir -0.73 0.95 -9.77; Ir -0.72 0.95 9.86; Al 3.50 3.40 -8.95; Ir 1.39 -2.71 -9.78; Al 3.52 3.40 9.04; Ir 1.40 -2.71 9.86; Ir 3.50 0.95 -9.78; Ir 3.52 0.95 9.87; Ir -2.85 -2.71 -9.78; Ir -2.83 -2.71 9.87; Al -0.73 -1.49 -10.64; Al -0.72 -1.49 10.73; Al 1.39 2.18 -10.64; Al 1.40 2.18 10.73; Al -2.84 2.18 -10.64; Al -2.83 2.18 10.73; Ir 1.39 -0.27 -11.46; Ir 1.40 -0.27 11.55; Ir -2.84 -0.27 -11.46; Al -4.96 -1.49 -10.64; Ir -2.84 -0.27 11.55; Al -4.95 -1.49 10.74; Ir -0.73 3.40 -11.46; Ir -0.72 3.40 11.55; Ir 3.51 3.40 -11.46; Al -0.72 0.95 -12.46; Ir 3.51 3.40 11.55; Al -0.72 0.95 12.54; Al 1.39 -2.71 -12.46; Al 1.39 -2.71 12.54; Al 3.51 0.95 -12.46; Al -2.84 -2.71 -12.46; Al 3.51 0.95 12.54; Al -2.84 -2.71 12.54; Ir -0.72 -1.49 -13.13; Ir -0.72 -1.49 13.22; Ir 1.39 2.18 -13.13; Ir 1.39 2.18 13.22; Ir -2.84 2.18 -13.13; Ir -2.84 2.18 13.22; Ir -4.96 -1.49 -13.13; Ir -4.96 -1.49 13.22; Al 1.39 -0.27 -14.41; Al -2.84 -0.27 -14.41; Al -0.72 3.40 -14.41; Al 3.51 3.40 -14.41"}, "run_times": ["relaxations with the learned potential PET-MAD, which propose the guest's sites, 4 runs (128 atoms): 138 to 197 s each on 16 vCPUs (AMD EPYC).", "r²SCAN relaxation, 8 runs (128 to 129 atoms): 139 to 442 s each on 8 vCPUs (AMD EPYC).", "r²SCAN single point, with a search for lower electronic states, in the DFT code, 3 runs (128 to 129 atoms): 34 to 44 s each on one H200.", "r²SCAN single point, with a search for lower electronic states, in the DFT code, 9 runs (128 to 433 atoms): 40 to 115 s each on one H100.", "PBEsol stresses of the perfect crystal, for its lattice, in the DFT code (2 atoms): 8 s on 16 vCPUs (AMD EPYC).", "PBEsol single point, with a search for lower electronic states, in the DFT code, 2 runs (128 to 129 atoms): 133 to 143 s each on 16 vCPUs (AMD EPYC).", "RPBE stresses of the perfect crystal, for its lattice, in the DFT code (2 atoms): 8 s on 16 vCPUs (AMD EPYC).", "RPBE single point, with a search for lower electronic states, in the DFT code (129 atoms): 92 s on 16 vCPUs (AMD EPYC).", "RPBE single point, with a search for lower electronic states, in the DFT code, 3 runs (128 atoms): 23 to 31 s each on one H200.", "PBEsol single point, with a search for lower electronic states, in the DFT code, 4 runs (128 to 129 atoms): 23 to 40 s each on one H100.", "PBEsol single point, with a search for lower electronic states, in the DFT code, 2 runs (128 atoms): 26 s each on one H200.", "RPBE single point, with a search for lower electronic states, in the DFT code, 4 runs (128 to 129 atoms): 26 to 35 s each on one H100.", "r²SCAN relaxation, 11 runs (128 to 433 atoms): 13 to 26 s each on one H100.", "r²SCAN relaxation (129 atoms): 18 s on one H200.", "r²SCAN single point, with a search for lower electronic states, in the DFT code (128 atoms): 322 s on 16 vCPUs (AMD EPYC)."]}